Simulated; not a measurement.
{"formula": "SrPd2Ge2", "space_group": "I4/mmm", "property": "surface energy and work function", "of": {"face": "(1 0 1)", "termination": "half a plane of Sr, with Pd at 1.01 Å beneath it as cut"}, "method": {"name": "r²SCAN on a slab", "program": "dft", "known_error": "In our r²SCAN tests, work functions were 0.2 eV too low on average and up to 0.7 (37 faces of 16 crystals), and five elements' mean surface energies within 21% of measurement; compounds' are untested."}, "notes": ["The surface stress is rough: in our test on one face of a metal, it went from 0.8 to 1.9 N/m with the mesh and the thickness.", "The cut leaves half of one plane on each side, and a face that ends in a whole plane can have very different values.", "The cut breaks 16.3 Sr–Ge (3.39 Å), 16.3 Sr–Pd (3.38 Å) and 8.1 Pd–Ge (2.52 Å) bonds per nm², for the two new faces together.", "The slab is bare and stoichiometric. A learned potential (PET-OMat) chose its cut and starting positions, from which r²SCAN relaxed it. A reconstruction may have been missed, and no other thickness was tried."], "values": {"surface_energy_J_per_m2": 0.99, "work_function_eV": 2.6, "tensile_surface_stress_averaged_over_directions_N_per_m": 0.9, "outer_atoms_move_out_from_slab_middle_A": {"Sr": -0.2}}, "structure": {"cell": {"a": 4.41, "c": 10.233}, "sites": [["Sr", "2a", 0, 0, 0], ["Pd", "4d", 0, 0.5, 0.25], ["Ge", "4e", 0, 0, 0.3702]], "relaxed_in": "r²SCAN", "starting_structure": "a calculated one from the Materials Project", "slab": {"atoms": 40, "thickness_A": 16.2, "surface_cell": {"a": 5.99, "b": 8.65, "gamma": 108.5}}}, "ground_state": {"method": "r²SCAN", "program": "dft", "energy_above_hull_meV_per_atom": 0, "magnetic_order": "none"}, "notes_on_the_results": {"notes": ["Another cut of this face gives 1.05 J/m², as the mean of its two sides."]}, "run_times": {"this_property": ["The learned potential PET-OMat, first guess at the structure, which DFT may not use (5 atoms): 17 s on 4 vCPUs (Intel Xeon).", "The learned potential PET-OMat, screening and relaxations of candidate slabs, 3 runs (at most 112 atoms): from 36 s (1 face) to 3.0 min (12 faces) on 16 vCPUs (AMD EPYC), summing to 4.3 min.", "r²SCAN relaxation in a fixed cell, 5 runs (cell with vacuum): from 20 s (15 atoms, 81 k-points, 4 steps) to 87 s (40 atoms, 35 k-points, 4 steps) on 16 vCPUs (AMD EPYC), summing to 5.0 min.", "r²SCAN single point, 6 runs: from 23 s (10 atoms, 1,053 k-points) to 2.0 min (40 atoms, 70 k-points, cell with vacuum) on 16 vCPUs (AMD EPYC), summing to 6.2 min.", "r²SCAN single point, 4 runs: from 23 s (5 atoms, 13×13×13 k-mesh) to 96 s (5 atoms, 2,275 k-points) on 4 vCPUs (AMD EPYC), summing to 4.1 min.", "Together these used 4.4 vCPU-hours.", "These runs were for 5 cuts of its faces together."]}}